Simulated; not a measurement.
{"material": "amorphous SiO₂/largely crystalline HfO₂ with an oxide layer of 75% Mg and 25% W", "family": "dipole layers between amorphous silica and largely crystalline hafnia", "design": {"dopant": "Mg", "codopant": "W", "share": 25}, "added_cations_1e14_per_cm2": {"Mg": 5.44, "W": 1.81}, "method": "Learned potentials made this structure. NEP89 quenched the two films, and PET-MAD relaxed them, and then, with every mass set to 25 u, melted the middle of the stack at 5000 K, held it at 3200 K for 4.5 ps, cooled it to 1400 K in 9 ps and then to 100 K, and relaxed it. r²SCAN at 500 eV (PAW, Γ point, dipole correction) then relaxed it for up to 12 steps, towards 0.12 eV/Å. Atoms tagged 0 stayed where the potentials put them, and those tagged 2 moved as one body. The undoped stacks' and crystalline oxides' values were calculated beforehand in the DFT code, with the same PAW files. A threshold shift is the vacuum step of a blank, which is the same stack with a layer of HfO₂, less this stack's.", "check_against_measurements": "This method missed its check: for six elements, differences between mean shifts were 0.32 V off, where 0.25 was allowed and predicting no change gives 0.44. That supports a large change's direction, and not its size. The other quantities are unchecked. No measured shift was compared for W.", "limits": "There is no silicon channel, gate metal or fixed charge, and the layer was put at the interface by hand. The potentials have no explicit long-range electrostatics. PET-MAD's energies favour large dipoles more than r²SCAN's do, so it probably exaggerates differences between layers. The slab's free faces can set its gap. The melt's height is fixed by an assumed volume for each oxide, which the added thickness mostly repeats.", "note": "This is one small glass. Its step scatters from glass to glass by 0.6 to 1.2 V, depending on the layer, so only the mean of many is a prediction. A state's shares are as the DFT code divides it among the atoms, and another division would give other shares.", "zero_of_the_shifts": "The blank only adds HfO₂ to HfO₂, which should shift nothing, yet its vacuum step lies 0.26 ± 0.05 V from that of the stack with no layer, for an unknown cause. So the zero of these shifts is unsure by about that much, and those from the blank were mostly more negative than the measured ones. This layer's mean shift is negative from the blank and positive from the stack with no layer, so the calculation doesn't show which way it moves a threshold.", "threshold_shift_of_all_cells_V": {"mean": -0.252, "standard_error": 0.067, "cells": 127, "mean_from_the_stack_with_no_layer": 0.016}, "r2SCAN": {"vacuum_step_hafnia_less_silica_eV": -0.868, "slab_gap_eV": 3.374, "highest_filled_state_shares": {"Si": 0.0, "O": 0.94, "Hf": 0.04, "Mg": 0.01, "W": 0.0}, "lowest_empty_state_shares": {"Si": 0.0, "O": 0.39, "Hf": 0.03, "Mg": 0.02, "W": 0.55}, "threshold_shift_V": -0.551, "largest_force_left_eV_per_angstrom": 0.107, "dopants": {"Mg": {"effective_coordination_number": 4.31, "oxygen_bond_angstrom": 2.029, "share_of_its_oxygens_on_Si": 0.38, "share_of_its_oxygens_on_Hf": 0.62}, "W": {"effective_coordination_number": 4.17, "oxygen_bond_angstrom": 1.808, "share_of_its_oxygens_on_Si": 0.33, "share_of_its_oxygens_on_Hf": 0.33}}, "Si_O_Si_bridges": 43, "oxygens_on_one_Si": 10, "O_O_bonds": 0}, "structure_from_the_learned_potentials": {"cell_angstrom": [10.5, 10.5, 29.0], "elements": "Si O O Si Si Si Si O O Si Si O Si O O O O O O Si O O Si O O O O Si O Si O Si O O O O O O Si O O O Si O Si O Si Si O Si O Si Si O O Si O O O O O O O Si O Si O O O O O O O O O Hf Hf Hf O O O Hf O Hf O Hf O Hf Hf Hf O O O Hf O O Hf Hf O O Hf Hf O O O Hf O O Hf O O Hf O O O O O Hf Hf O O Hf O O Hf O O Hf Hf O O O O O O O O O O O Hf O O O Mg Mg O O W O W O O O O Mg O O O O Mg Mg O Mg", "tags": "00011000001101010111011001100101111101110100111110001101111001001010101012121222221222212211211211212121112211121121212211221222211121121121112211111111111111111111", "positions_angstrom": [[0.76, 0.581, 6.041], [4.452, 4.374, 8.207], [8.65, 3.185, 6.93], [2.204, 3.899, 14.742], [9.532, 4.571, 10.72], [4.683, 7.5, 6.74], [5.706, 1.906, 6.133], [0.191, 9.733, 6.747], [2.17, 0.05, 5.388], [8.631, 1.666, 6.341], [6.103, 7.152, 10.751], [4.486, 7.029, 10.467], [9.533, 9.768, 7.89], [1.963, 5.151, 15.768], [4.379, 6.017, 6.127], [0.437, 3.979, 11.338], [1.183, 1.844, 6.966], [1.799, 0.067, 10.979], [8.133, 3.993, 11.352], [8.198, 0.797, 13.198], [5.341, 3.475, 5.868], [5.762, 10.328, 9.617], [7.264, 4.751, 12.539], [3.704, 10.429, 7.643], [3.813, 7.754, 8.096], [4.492, 0.151, 11.902], [9.535, 6.181, 11.062], [9.352, 4.511, 7.534], [2.787, 3.875, 6.23], [1.87, 4.689, 11.736], [4.206, 8.718, 5.75], [5.19, 4.343, 14.63], [10.346, 9.842, 9.301], [7.636, 7.222, 14.61], [6.202, 4.234, 15.901], [7.127, 0.591, 11.933], [7.197, 1.58, 5.59], [6.298, 8.617, 11.46], [3.151, 4.43, 9.235], [8.31, 4.906, 13.757], [8.646, 0.603, 7.583], [3.179, 4.247, 10.85], [1.56, 3.396, 7.177], [2.054, 3.38, 8.723], [3.209, 7.264, 9.468], [5.968, 3.958, 13.226], [0.164, 6.986, 11.901], [3.157, 0.929, 11.2], [2.094, 8.358, 9.807], [7.62, 7.162, 7.889], [9.89, 1.242, 5.347], [4.726, 0.668, 8.673], [5.955, 10.187, 11.245], [2.698, 1.933, 12.351], [8.622, 8.436, 7.886], [0.956, 9.346, 10.363], [7.013, 6.946, 9.406], [3.764, 1.423, 9.771], [3.848, 3.336, 14.783], [9.582, 4.357, 9.13], [0.354, 4.46, 6.898], [0.165, 8.55, 11.541], [4.675, 0.869, 5.413], [4.265, 4.461, 6.582], [9.71, 1.018, 12.881], [3.661, 10.243, 6.018], [2.473, 5.888, 9.071], [8.454, 5.859, 7.305], [2.194, 4.549, 13.274], [5.608, 1.663, 7.75], [6.584, 6.076, 11.863], [6.298, 7.531, 7.002], [2.039, 8.18, 16.49], [6.526, 1.5, 23.65], [7.041, 6.469, 18.78], [5.088, 1.499, 22.124], [3.231, 9.866, 16.031], [10.343, 4.994, 22.12], [6.2, 10.248, 21.838], [8.971, 4.993, 23.588], [3.674, 6.754, 21.645], [10.338, 1.499, 22.122], [2.034, 4.94, 20.057], [5.086, 8.5, 22.13], [3.672, 10.252, 21.642], [7.673, 10.248, 23.222], [8.932, 3.239, 21.637], [3.006, 6.55, 19.748], [7.676, 6.747, 23.223], [7.677, 3.244, 23.22], [9.854, 7.875, 16.006], [2.203, 8.44, 19.348], [3.715, 8.504, 23.602], [3.335, 6.666, 16.058], [4.597, 9.87, 17.758], [8.926, 6.749, 21.638], [0.838, 1.598, 18.266], [5.977, 8.311, 18.259], [1.274, 8.499, 23.65], [4.732, 5.126, 19.953], [2.423, 6.749, 23.227], [8.754, 3.158, 19.471], [6.209, 3.247, 21.829], [10.17, 1.538, 19.985], [9.37, 5.16, 16.043], [3.207, 3.322, 19.499], [0.96, 3.247, 21.829], [6.532, 4.995, 23.65], [8.83, 10.361, 19.569], [4.824, 8.455, 19.931], [5.41, 6.865, 16.888], [2.425, 3.247, 23.224], [4.59, 3.284, 18.047], [10.054, 8.536, 19.978], [0.952, 6.749, 21.836], [1.829, 3.296, 17.982], [0.95, 10.25, 21.836], [8.915, 6.811, 19.496], [2.421, 10.25, 23.226], [8.967, 8.499, 23.593], [10.38, 6.824, 13.497], [5.651, 5.022, 18.036], [3.716, 1.499, 23.599], [3.681, 3.245, 21.641], [3.492, 10.295, 19.457], [6.201, 6.75, 21.839], [1.28, 4.996, 23.65], [10.337, 8.5, 22.122], [5.092, 4.996, 22.126], [10.487, 6.689, 18.193], [7.603, 1.847, 14.388], [7.119, 3.797, 18.588], [8.923, 10.25, 21.636], [3.443, 5.97, 17.904], [4.793, 1.344, 19.953], [6.527, 8.498, 23.653], [10.05, 10.314, 17.944], [6.717, 9.171, 16.361], [1.274, 1.502, 23.651], [7.621, 1.402, 19.59], [0.688, 8.586, 17.976], [2.268, 1.466, 19.736], [3.72, 4.998, 23.595], [8.966, 1.494, 23.595], [3.848, 1.482, 13.855], [1.006, 1.35, 13.523], [7.691, 8.854, 19.027], [9.808, 2.975, 17.792], [6.782, 0.289, 15.564], [4.598, 5.848, 14.589], [9.241, 6.622, 14.948], [5.058, 0.54, 15.108], [9.572, 4.98, 19.979], [4.125, 8.35, 15.107], [7.105, 1.347, 16.931], [0.476, 4.685, 17.346], [2.41, 0.329, 14.58], [2.091, 0.019, 17.666], [7.824, 9.992, 14.184], [1.153, 2.744, 14.91], [5.847, 7.52, 15.051], [8.066, 3.656, 15.334], [1.598, 6.305, 11.585], [6.052, 2.022, 18.579]]}, "structure_after_r2SCAN": {"cell_angstrom": [10.5, 10.5, 29.0], "elements": "Si O O Si Si Si Si O O Si Si O Si O O O O O O Si O O Si O O O O Si O Si O Si O O O O O O Si O O O Si O Si O Si Si O Si O Si Si O O Si O O O O O O O Si O Si O O O O O O O O O Hf Hf Hf O O O Hf O Hf O Hf O Hf Hf Hf O O O Hf O O Hf Hf O O Hf Hf O O O Hf O O Hf O O Hf O O O O O Hf Hf O O Hf O O Hf O O Hf Hf O O O O O O O O O O O Hf O O O Mg Mg O O W O W O O O O Mg O O O O Mg Mg O Mg", "tags": "00011000001101010111011001100101111101110100111110001101111001001010101012121222221222212211211211212121112211121121212211221222211121121121112211111111111111111111", "positions_angstrom": [[0.76, 0.581, 6.041], [4.452, 4.374, 8.207], [8.65, 3.185, 6.93], [2.214, 3.747, 14.685], [9.56, 4.549, 10.716], [4.683, 7.5, 6.74], [5.706, 1.906, 6.133], [0.191, 9.733, 6.747], [2.17, 0.05, 5.388], [8.631, 1.666, 6.341], [6.11, 7.103, 10.745], [4.494, 6.997, 10.456], [9.533, 9.768, 7.89], [1.977, 4.974, 15.729], [4.379, 6.017, 6.127], [0.468, 3.951, 11.311], [1.183, 1.844, 6.966], [1.8, 0.059, 10.952], [8.163, 3.945, 11.312], [8.22, 0.694, 13.11], [5.341, 3.475, 5.868], [5.747, 10.281, 9.58], [7.275, 4.67, 12.494], [3.704, 10.429, 7.643], [3.813, 7.754, 8.096], [4.492, 0.078, 11.86], [9.57, 6.153, 11.069], [9.352, 4.511, 7.534], [2.787, 3.875, 6.23], [1.899, 4.652, 11.724], [4.206, 8.718, 5.75], [5.204, 4.186, 14.526], [10.34, 9.818, 9.305], [7.68, 7.112, 14.589], [6.205, 4.06, 15.801], [7.132, 0.553, 11.849], [7.197, 1.58, 5.59], [6.314, 8.57, 11.439], [3.155, 4.426, 9.23], [8.313, 4.814, 13.721], [8.646, 0.603, 7.583], [3.212, 4.231, 10.836], [1.56, 3.396, 7.177], [2.054, 3.38, 8.723], [3.214, 7.251, 9.467], [5.992, 3.819, 13.123], [0.207, 6.945, 11.911], [3.172, 0.896, 11.178], [2.106, 8.35, 9.802], [7.62, 7.162, 7.889], [9.89, 1.242, 5.347], [4.726, 0.668, 8.673], [5.96, 10.134, 11.202], [2.732, 1.89, 12.335], [8.622, 8.436, 7.886], [0.958, 9.324, 10.363], [7.02, 6.915, 9.398], [3.78, 1.428, 9.766], [3.86, 3.189, 14.704], [9.582, 4.357, 9.13], [0.354, 4.46, 6.898], [0.207, 8.511, 11.554], [4.675, 0.869, 5.413], [4.265, 4.461, 6.582], [9.732, 0.896, 12.771], [3.661, 10.243, 6.018], [2.473, 5.88, 9.06], [8.454, 5.859, 7.305], [2.214, 4.474, 13.253], [5.608, 1.663, 7.75], [6.583, 6.01, 11.843], [6.298, 7.531, 7.002], [2.063, 7.978, 16.385], [6.462, 1.236, 23.532], [7.031, 6.229, 18.664], [5.024, 1.235, 22.006], [3.235, 9.674, 15.921], [10.28, 4.73, 22.002], [6.137, 9.984, 21.72], [8.907, 4.729, 23.47], [3.611, 6.49, 21.527], [10.274, 1.234, 22.003], [2.007, 4.695, 19.881], [5.022, 8.236, 22.012], [3.609, 9.988, 21.524], [7.61, 9.983, 23.104], [8.869, 2.974, 21.519], [2.995, 6.305, 19.614], [7.612, 6.482, 23.105], [7.613, 2.979, 23.102], [9.889, 7.708, 16.003], [2.189, 8.2, 19.227], [3.651, 8.24, 23.484], [3.36, 6.492, 15.947], [4.58, 9.65, 17.651], [8.862, 6.484, 21.52], [0.818, 1.349, 18.153], [5.959, 8.095, 18.136], [1.21, 8.235, 23.531], [4.7, 4.865, 19.842], [2.36, 6.484, 23.109], [8.722, 2.9, 19.352], [6.146, 2.983, 21.711], [10.132, 1.284, 19.868], [9.386, 4.994, 15.994], [3.194, 3.068, 19.372], [0.896, 2.982, 21.711], [6.468, 4.731, 23.532], [8.808, 10.109, 19.451], [4.796, 8.19, 19.803], [5.424, 6.68, 16.754], [2.362, 2.982, 23.106], [4.583, 3.045, 17.93], [10.02, 8.285, 19.863], [0.889, 6.484, 21.718], [1.838, 3.025, 17.844], [0.887, 9.985, 21.718], [8.901, 6.556, 19.381], [2.358, 9.986, 23.108], [8.903, 8.234, 23.475], [10.43, 6.73, 13.499], [5.643, 4.8, 17.929], [3.653, 1.235, 23.481], [3.618, 2.981, 21.523], [3.446, 10.043, 19.339], [6.138, 6.485, 21.721], [1.216, 4.732, 23.532], [10.274, 8.235, 22.004], [5.029, 4.732, 22.008], [10.522, 6.434, 18.124], [7.644, 1.721, 14.309], [7.091, 3.559, 18.497], [8.859, 9.985, 21.518], [3.496, 5.748, 17.78], [4.75, 1.097, 19.838], [6.463, 8.234, 23.534], [10.036, 10.075, 17.832], [6.711, 9.015, 16.25], [1.21, 1.238, 23.533], [7.588, 1.136, 19.467], [0.667, 8.347, 17.849], [2.225, 1.214, 19.629], [3.656, 4.733, 23.476], [8.903, 1.229, 23.477], [3.857, 1.333, 13.818], [1.018, 1.207, 13.445], [7.682, 8.607, 18.883], [9.79, 2.743, 17.682], [6.809, 0.129, 15.462], [4.619, 5.686, 14.469], [9.263, 6.469, 14.922], [5.078, 0.39, 15.035], [9.545, 4.72, 19.858], [4.13, 8.185, 14.976], [7.148, 1.184, 16.822], [0.498, 4.466, 17.315], [2.414, 0.165, 14.486], [2.076, -0.213, 17.553], [7.828, 9.863, 14.046], [1.153, 2.598, 14.814], [5.855, 7.365, 14.922], [8.093, 3.495, 15.286], [1.644, 6.272, 11.587], [6.025, 1.778, 18.471]]}, "run_times": ["melt and quench of 2 cells with the learned potential PET-MAD, 64 runs (164 atoms): 1,999 to 5,488 s each on 4 vCPUs (AMD EPYC, Intel Xeon).", "r²SCAN relaxation, 128 runs (164 atoms): 104 to 896 s each on 16 vCPUs (AMD EPYC, Intel Xeon).", "HSE06 single point, 4 runs (164 atoms): 408 to 715 s each on 16 vCPUs (AMD EPYC, Intel Xeon)."]}